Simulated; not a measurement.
{"formula": "Sr2AlH7", "space_group": "C2/c", "property": "relaxed structure and formation energy", "method": {"name": "r²SCAN", "program": "dft", "known_error": "On compounds other than oxides and halides in our tests, it missed measured formation enthalpies by 0.06 eV per atom and volumes by 1.6% on average. Its competing phases and elements may have used any of our builds. Put on one zero, their energies agreed within 0.13 meV per atom in nine of ten, but about one magnetic run in fifty ended in another state."}, "notes": ["A learned potential took the relaxation's first steps, and DFT finished it. No distortion of lower symmetry was looked for, except any that an order of spins or orbitals brings, so the crystal may be unstable against one.", "The hull is built from a list of measured and predicted phases of these elements, in the same method. Most of those were relaxed by a learned potential and then loosely by DFT, which in a few left the potential's cell as it was.", "The formation energy leaves out zero-point energy, which matters with so much hydrogen.", "A label such as Sr1 counts that element's sites, in the structure's order.", "The formation energy is relative to fcc Sr (ferromagnetic in r²SCAN, unlike the real metal; the moments lower that metal by about 8 meV per Sr atom), fcc Al and H₂ molecules.", "Our list of phases has no other structure of this formula, so none was compared.", "The relaxed crystal is itself among the listed phases, one from the Materials Project.", "The gap in r²SCAN is typically 20 to 30% too narrow, by our tests."], "structure": {"cell": {"a": 13.544, "b": 9.74, "c": 7.99, "beta": 115.17}, "sites": [["Sr", "8f", 0.0939, 0.1701, 0.0214], ["Sr", "8f", 0.1388, 0.4285, 0.4769], ["Al", "8f", 0.1723, 0.1477, 0.6928], ["H", "8f", 0.0587, 0.399, 0.1274], ["H", "8f", 0.0744, 0.0413, 0.7059], ["H", "8f", 0.0893, 0.1709, 0.4596], ["H", "8f", 0.0967, 0.2882, 0.7269], ["H", "8f", 0.2339, 0.2426, 0.3305], ["H", "8f", 0.2391, 0.0045, 0.6671], ["H", "8f", 0.2489, 0.3581, 0.0736]], "relaxed_in": "r²SCAN", "before_relaxation": {"source": "a calculated one from the Materials Project", "space_group": "C2/c", "cell": {"a": 13.555, "b": 9.752, "c": 7.988, "beta": 115.15}, "sites": [["Sr", "8f", 0.0941, 0.17, 0.0221], ["Sr", "8f", 0.1388, 0.4291, 0.4768], ["Al", "8f", 0.1722, 0.1485, 0.6923], ["H", "8f", 0.0585, 0.3991, 0.1272], ["H", "8f", 0.0745, 0.0425, 0.7067], ["H", "8f", 0.0892, 0.1708, 0.4591], ["H", "8f", 0.0973, 0.2892, 0.7263], ["H", "8f", 0.2341, 0.2423, 0.3316], ["H", "8f", 0.2385, 0.0052, 0.6667], ["H", "8f", 0.2487, 0.3571, 0.0742]]}}, "values": {"formation_energy_eV_per_atom": -0.506, "energy_above_hull_meV_per_atom": 0, "cohesive_energy_eV_per_atom": 2.86, "band_gap_eV": 3.59, "gap_is_direct": false, "least_direct_gap_eV": 3.82, "density_g_per_cm3": 2.91, "volume_Å3_per_atom": 11.92, "magnetic_order": "none", "dimensions_of_bonding": 3, "is_polar": false, "nearest_neighbours_Å": {"Al–H": 1.71, "Sr–H": 2.42}, "neighbours": {"Sr1": "11 H at 2.48 to 2.75 Å", "Sr2": "10 H at 2.42 to 2.75 Å", "Al": "6 H at 1.71 to 1.80 Å [AlH₆ octahedron, angles 85 to 96°]", "H1": "4 Sr at 2.46 to 2.56 Å", "H2, H4, H5, H6 and H7": "1 Al at 1.71 to 1.80 Å and 3 Sr at 2.42 to 2.75 Å", "H3": "1 Al at 1.73 Å and 2 Sr at 2.55 and 2.59 Å"}, "shortest_distances_of_other_pairs_Å": {"Sr–Al": 3.16, "Sr–Sr": 3.96}, "lowest_mixture_of_other_formulas": [{"formula": "SrAlH5", "space_group": "P2_12_12_1", "share_of_atoms": 0.7, "formation_energy_eV_per_atom": -0.411, "structure_is_from": "the Materials Project"}, {"formula": "SrH2", "space_group": "Pnma", "share_of_atoms": 0.3, "formation_energy_eV_per_atom": -0.661, "structure_is_from": "the Materials Project"}], "energy_above_that_mixture_meV_per_atom": -20}, "notes_on_the_results": {"notes": ["Through its 11 H, Sr1 shares faces with 2 Sr and 2 Al, edges with 6 Sr and 2 Al, and corners with 3 Sr. Through its 10 H, Sr2 shares faces with 1 Sr and 1 Al, edges with 9 Sr and 2 Al, and a corner with 1 Sr. Through its 6 H, Al shares faces with 3 Sr, and edges with 4 Sr.", "The SrAlH₅ in the mixture lies 8 meV per atom below a measured form, which is in space group Pbcm (COD 3000167).", "No moments survive from a start with parallel spins.", "The band gap is indirect, from a point near k = (0.22, 0, −0.46) to a point near k = (0, 0.57, 0.04). The least direct gap lies at a point near k = (0, 0.5, 0). Here k is in the reciprocal axes of the conventional cell."]}, "run_times": {"relaxation_and_ground_state": ["The learned potential PET-MAD, first guess at the structure, which DFT may not use (40 atoms): 17 s on 4 vCPUs (AMD EPYC).", "r²SCAN single point, 2 runs (40 atoms): 19 s (80 k-points) and 24 s (24 k-points, spin-polarised) on 4 vCPUs.", "r²SCAN relaxation (40 atoms, 24 k-points, 4 steps): 36 s on 4 vCPUs (AMD EPYC).", "r²SCAN single point with band energies, 3 runs (40 atoms, 24 k-points): from 10 s (bands at 15 k-points) to 31 s (bands at 62 k-points) on 16 vCPUs (Intel Xeon), summing to 63 s.", "Together these used 23 vCPU-minutes."]}}